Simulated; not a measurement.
{"formula": "C4H4AgN3O2", "space_group": "Pca2_1", "property": "orbital make-up of the electronic states", "method": {"name": "r²SCAN+rVV10, with Löwdin's projections of the states", "program": "our DFT code", "known_error": "In our tests on 61 crystals, our DFT code and VASP agreed within 0.05 eV on a centre and 1 point on a share nine times in ten, but another choice of orbitals often changes a share by 10 to 60% of itself, and typically moves a centre by 0.1 eV, or by 0.3 for an early metal's d and 0.7 for a metal's p."}, "notes": ["Our DFT code projects the states on free atoms' orbitals, made orthogonal by Löwdin's method, and our own script averages over energy, so counts and shares are approximate.", "A shell's centre is the mean energy of the middle 80% of its filled states, over all its element's atoms, and its marks are the means around their 10% and 90% points. Its count includes its share of the bonds, so a formally empty shell has one too.", "Energies are from the valence-band top, and states are counted down to −12 eV. A shell may have gaps between its marks, so its centre is a mean and needn't be a level. Weight in a distant band can pull a mark far out, and the centre too.", "The shares of the highest filled and the lowest empty state are means over any states that are degenerate with them. Those within 0.3 eV can differ, since a flatter band nearby can outweigh that state.", "The rest of the states lies in shells that aren't named, such as most elements' outer s, or in no orbital, as between the atoms. Most metals' empty p shells aren't projected on, so their neighbours' counts and shares take in part of that weight.", "The remaining notes are on the crystal's structure and ground state.", "r²SCAN+rVV10 puts Cu's and Ag's filled d levels too high, so such a compound's gap is typically 0.6 to 1.1 eV too narrow, and can close."], "caution": "Some of these results are doubtful; see the notes after them.", "values": {"filled_shells": {"Ag 4d": {"electrons_per_atom": 9.9, "centre_eV": -1.34, "lower_mark_eV": -3.4, "upper_mark_eV": -0.2}, "C 2p": {"electrons_per_atom": 2.4, "centre_eV": -6.09, "lower_mark_eV": -10.2, "upper_mark_eV": -1.9}, "O 2p": {"electrons_per_atom": 4.7, "centre_eV": -3.03, "lower_mark_eV": -6.8, "upper_mark_eV": -0.3}, "N 2p": {"electrons_per_atom": 3.4, "centre_eV": -5.56, "lower_mark_eV": -11.0, "upper_mark_eV": -1.7}, "H 1s": {"electrons_per_atom": 0.7, "centre_eV": -6.7, "lower_mark_eV": -10.4, "upper_mark_eV": -4.2}}, "shares_within_0.3_eV_of_the_valence_band_top_percent": {"Ag 4d": 44, "O 2p": 38, "N 2p": 8, "C 2p": 4, "the rest": 5}, "shares_within_0.3_eV_of_the_conduction_band_bottom_percent": {"N 2p": 43, "C 2p": 43, "H 1s": 2, "O 2p": 1, "Ag 4d": 1, "the rest": 10}, "shares_of_the_highest_filled_state_percent": {"Ag 4d": 53, "O 2p": 24, "N 2p": 13, "C 2p": 1, "the rest": 8}, "shares_of_the_lowest_empty_state_percent": {"N 2p": 44, "C 2p": 43, "H 1s": 3, "Ag 4d": 1, "the rest": 9}}, "structure": {"cell": {"a": 6.898, "b": 6.392, "c": 12.78}, "sites": [["Ag", "4a", 0.1329, 0.0856, 0], ["C", "4a", 0.1117, 0.5801, 0.0016], ["C", "4a", 0.1126, 0.8417, 0.3128], ["C", "4a", 0.2267, 0.4791, 0.1472], ["C", "4a", 0.2286, 0.8323, 0.7281], ["O", "4a", 0.0007, 0.6901, 0.3208], ["O", "4a", 0.1138, 0.0047, 0.3685], ["N", "4a", 0.1492, 0.7543, 0.0532], ["N", "4a", 0.1572, 0.4063, 0.0569], ["N", "4a", 0.2248, 0.6873, 0.1454], ["H", "4a", 0.0495, 0.5758, 0.9243], ["H", "4a", 0.0926, 0.7856, 0.7652], ["H", "4a", 0.2068, 0.9857, 0.6925], ["H", "4a", 0.2167, 0.39, 0.7125]], "relaxed_in": "r²SCAN+rVV10", "starting_structure": "a measured one from the Crystallography Open Database"}, "ground_state": {"method": "r²SCAN+rVV10", "program": "our DFT code", "energy_above_hull_meV_per_atom": 250, "magnetic_order": "none"}, "notes_on_the_results": {"notes": ["What a shell has below the lowest energy that is counted, as in the 2s bands of N, O and F, is left out, so its count can be short. That limit may run through a band here, so the marks and centres of C 2p, N 2p and H 1s may depend on it.", "The remaining notes are on the crystal's structure and ground state.", "Its volume ends 7% smaller and its cell's a ends 7% shorter than in the measured structure from which it began."]}, "run_times": {"this_property": ["Our DFT code, r²SCAN+rVV10 single point with density of states (56 atoms, 48 k-points, 360-point k-mesh for the density of states): 2.3 min on 16 vCPUs (AMD EPYC)."]}}